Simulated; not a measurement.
{"formula": "C15H15FN4O4", "space_group": "P-1", "property": "relaxed structure and formation energy", "method": {"name": "r²SCAN+rVV10", "program": "dft", "known_error": "On molecular and organic crystals with hydrogen in our tests, none with a Hubbard U, it put 14 formation energies 0.1 eV per atom below their measured enthalpies, and made volumes 5% too small, on average. Its competing phases and elements may have used any of our builds. Put on one zero, their energies agreed within 0.13 meV per atom in nine of ten, but about one magnetic run in fifty ended in another state."}, "notes": ["The hull is built from a list of measured and predicted phases of these elements, in the same method. Most of those were relaxed by a learned potential and then loosely by DFT, which in a few left the potential's cell as it was.", "The formation energy leaves out zero-point energy, which matters with so much hydrogen.", "The cohesive energy is relative to free atoms, and not to free molecules.", "An organic compound can lie far above the hull and still keep, since its bonds change only over high barriers.", "The groups are judged by their atoms' distances, and leave out bonds to metals.", "A label such as C1 counts that element's sites, in the structure's order.", "The formation energy is relative to graphite, H₂ molecules, O₂ molecules, N₂ molecules and F₂ molecules.", "Our list of phases has no other structure of this formula, so none was compared.", "In a crystal of molecules, the gap in r²SCAN+rVV10 was typically 35 to 45% narrower than by G₀W₀ in our tests."], "structure": {"cell": {"a": 8.561, "b": 9.576, "c": 10.354, "alpha": 105.56, "beta": 108.34, "gamma": 106.46}, "sites": [["C", "2i", 0.0011, 0.2755, 0.353], ["C", "2i", 0.0337, 0.1099, 0.8074], ["C", "2i", 0.0814, 0.406, 0.6233], ["C", "2i", 0.0903, 0.1674, 0.9605], ["C", "2i", 0.104, 0.6779, 0.4178], ["C", "2i", 0.1318, 0.5938, 0.1759], ["C", "2i", 0.1578, 0.9904, 0.2953], ["C", "2i", 0.1558, 0.1503, 0.7468], ["C", "2i", 0.2266, 0.7751, 0.5615], ["C", "2i", 0.2691, 0.2659, 0.0536], ["C", "2i", 0.3101, 0.8835, 0.8294], ["C", "2i", 0.31, 0.4359, 0.5245], ["C", "2i", 0.3308, 0.2516, 0.8433], ["C", "2i", 0.3723, 0.7804, 0.4285], ["C", "2i", 0.3922, 0.3109, 0.9956], ["H", "2i", -0.0179, 0.383, 0.8815], ["H", "2i", 0.0047, 0.8636, -0.0069], ["H", "2i", 0.1152, 0.106, 0.6282], ["H", "2i", 0.2379, 0.6316, 0.1408], ["H", "2i", 0.0884, 0.4679, 0.1539], ["H", "2i", 0.2528, 0.9435, 0.8941], ["H", "2i", 0.311, 0.3084, 0.1722], ["H", "2i", 0.3249, 0.5071, 0.4595], ["H", "2i", 0.3891, 0.5084, 0.6418], ["H", "2i", 0.4278, 0.9695, 0.8331], ["H", "2i", 0.3965, 0.0626, 0.3053], ["H", "2i", 0.3516, 0.3399, 0.4901], ["H", "2i", 0.3468, 0.7996, 0.8726], ["H", "2i", 0.4806, 0.8086, 0.395], ["H", "2i", 0.4683, 0.6101, 0.9339], ["O", "2i", 0.052, 0.2622, 0.2543], ["O", "2i", 0.1959, 0.5004, 0.7471], ["O", "2i", 0.2091, 0.0554, 0.429], ["O", "2i", 0.2673, -0.0016, 0.2286], ["N", "2i", 0.1227, 0.3683, 0.5004], ["N", "2i", 0.1772, 0.7989, 0.6759], ["N", "2i", 0.2016, 0.6832, 0.3342], ["N", "2i", 0.3935, 0.8379, 0.5685], ["F", "2i", 0.4495, 0.2968, 0.786]], "relaxed_in": "r²SCAN+rVV10", "before_relaxation": {"source": "a measured one from the Crystallography Open Database", "space_group": "P-1", "cell": {"a": 8.781, "b": 10.066, "c": 10.561, "alpha": 105.87, "beta": 107.28, "gamma": 108.85}, "sites": [["C", "2i", 0.0057, 0.2862, 0.3603], ["C", "2i", 0.0399, 0.1159, 0.7991], ["C", "2i", 0.0884, 0.4079, 0.6264], ["C", "2i", 0.0894, 0.1752, 0.9506], ["C", "2i", 0.1, 0.6687, 0.4139], ["C", "2i", 0.1287, 0.5881, 0.1707], ["C", "2i", 0.144, 0.9803, 0.2966], ["C", "2i", 0.1734, 0.1555, 0.7481], ["C", "2i", 0.2271, 0.7635, 0.5628], ["C", "2i", 0.2646, 0.2707, 0.0487], ["C", "2i", 0.3057, 0.8758, 0.8223], ["C", "2i", 0.3213, 0.4478, 0.5395], ["C", "2i", 0.3501, 0.251, 0.8472], ["C", "2i", 0.3732, 0.7655, 0.4281], ["C", "2i", 0.3955, 0.3093, 0.9998], ["H", "2i", 0.0012, 0.4696, 0.8707], ["H", "2i", 0.0018, 0.8514, 0.015], ["H", "2i", 0.1424, 0.1157, 0.644], ["H", "2i", 0.1617, 0.6636, 0.1282], ["H", "2i", 0.1818, 0.5162, 0.151], ["H", "2i", 0.2449, 0.8824, 0.8852], ["H", "2i", 0.2961, 0.31, 0.1521], ["H", "2i", 0.3345, 0.4197, 0.4488], ["H", "2i", 0.3688, 0.5593, 0.5873], ["H", "2i", 0.375, 0.9787, 0.8307], ["H", "2i", 0.3773, 0.071, 0.3029], ["H", "2i", 0.3837, 0.4099, 0.6034], ["H", "2i", 0.3845, 0.8276, 0.8494], ["H", "2i", 0.4665, 0.7836, 0.3981], ["H", "2i", 0.4797, 0.6232, 0.9298], ["O", "2i", 0.053, 0.2704, 0.2604], ["O", "2i", 0.2025, 0.4898, 0.7509], ["O", "2i", 0.2132, 0.044, 0.4301], ["O", "2i", 0.2544, 0.0035, 0.229], ["N", "2i", 0.1347, 0.3791, 0.5086], ["N", "2i", 0.174, 0.783, 0.6721], ["N", "2i", 0.1974, 0.671, 0.3295], ["N", "2i", 0.3977, 0.824, 0.5702], ["F", "2i", 0.475, 0.2913, 0.7956]]}}, "values": {"formation_energy_eV_per_atom": -0.326, "energy_above_hull_meV_per_atom": 214, "cohesive_energy_eV_per_atom": 5.0, "band_gap_eV": 3.25, "gap_is_direct": false, "least_direct_gap_eV": 3.3, "density_g_per_cm3": 1.56, "volume_Å3_per_atom": 9.11, "magnetic_order": "none", "covalent_groups_of_non_metals_per_formula_unit": {"C8H10N4O2": 1, "C7H5FO2": 1}, "dimensions_of_bonding": 0, "is_polar": false, "nearest_neighbours_Å": {"H–O": 1.02, "C–H": 1.08, "C–O": 1.22, "C–N": 1.34, "C–F": 1.36, "C–C": 1.38}, "neighbours": {"C1": "1 O at 1.22 Å and 2 N at 1.38 and 1.40 Å", "C2": "3 C (2 at 1.40 and 1 at 1.48 Å)", "C3": "1 O at 1.23 Å, 1 N at 1.41 Å and 1 C at 1.42 Å", "C4, C8, C10 and C15": "1 H at 1.08 Å and 2 C at 1.38 to 1.40 Å (C–C–C 118 to 121°)", "C5": "2 C at 1.38 and 1.42 Å and 1 N at 1.38 Å", "C6, C11 and C12": "3 H at 1.09 Å and 1 N at 1.45 to 1.46 Å", "C7": "2 O at 1.22 and 1.33 Å (124° apart) and 1 C at 1.48 Å", "C9": "2 N at 1.35 and 1.36 Å and 1 C at 1.38 Å", "C13": "1 F at 1.36 Å and 2 C at 1.38 Å", "C14": "1 H at 1.08 Å and 2 N at 1.34 Å (N–C–N 113°)", "H1, H2, H3, H4, H5, H6, H7, H8, H9, H10, H12, H13, H14 and H15": "1 C at 1.08 to 1.09 Å", "H11": "1 O at 1.02 Å, facing 1 N at 1.65 Å (O–H···N 178°)", "O1, O2 and O3": "1 C at 1.22 to 1.23 Å", "O4": "1 H at 1.02 Å and 1 C at 1.33 Å", "N1 and N2": "3 C at 1.36 to 1.46 Å", "N3": "3 C (1 at 1.34, 1 at 1.38 and 1 at 1.45 Å)", "N4": "2 C at 1.34 and 1.35 Å (105° apart)", "F": "1 C at 1.36 Å"}, "lowest_mixture_of_other_formulas": [{"formula": "C", "share_of_atoms": 0.346}, {"formula": "NH4CH2O2N", "space_group": "Ibam", "share_of_atoms": 0.282, "formation_energy_eV_per_atom": -0.731, "structure_is_from": "the Materials Project"}, {"formula": "(NH4)2CO3·H2O", "space_group": "Pnma", "share_of_atoms": 0.218, "formation_energy_eV_per_atom": -0.855, "structure_is_from": "OQMD"}, {"formula": "NH4F", "space_group": "P-43m", "share_of_atoms": 0.154, "formation_energy_eV_per_atom": -0.962, "structure_is_from": "our own calculations"}], "energy_above_that_mixture_meV_per_atom": 214}, "measured": ["The calculation began from the structure of COD 1514631 (Chemical Science, 2013, doi:10.1039/c3sc51419f)."], "notes_on_the_results": {"notes": ["DFT reaches this structure both by itself and after a learned potential has taken the relaxation's first steps. No distortion of lower symmetry was looked for, except any that an order of spins or orbitals brings, so the crystal may be unstable against one.", "Its volume ends 8% smaller than in the measured structure from which it began. The calculation leaves out thermal and zero-point expansion.", "The strongest bonds, judged by their lengths, form separate C₈H₁₀O₂N₄ and C₇H₅O₂F groups, and the shortest contact between those is H–N at 1.65 Å. Between atoms other than H it is O–N at 2.67 Å.", "The NH₄F in the mixture lies 11 meV per atom below a measured form, which is in space group P6_3mc (COD 2107259).", "No moments survive from a start with parallel spins.", "The band gap is indirect, from the zone-boundary point k = (0, 0, 0.5) to the zone-boundary point k = (−0.5, 0.5, 0.5). The least direct gap lies at the zone-boundary point k = (−0.5, 0.5, 0.5). Here k is in the reciprocal axes of the conventional cell."]}, "run_times": {"relaxation_and_ground_state": ["The learned potential PET-MAD, first guess at the structure, which DFT may not use (78 atoms): 70 s on 4 vCPUs (AMD EPYC).", "r²SCAN+rVV10 single point, 2 runs (78 atoms, 18 k-points, spin-polarised): 30 to 43 s each on 16 vCPUs (Intel Xeon).", "r²SCAN+rVV10 relaxation, 4 runs (78 atoms): from 35 s (18 k-points, 2 steps) to 1.9 min (12 k-points, 18 steps) on 16 vCPUs (Intel Xeon), summing to 5.4 min.", "r²SCAN+rVV10 single point with band energies, 3 runs (78 atoms, 18 k-points): from 30 s (bands at 15 k-points) to 1.7 min (bands at 70 k-points) on 16 vCPUs (Intel Xeon), summing to 2.7 min.", "Together these used 2.6 vCPU-hours."]}}